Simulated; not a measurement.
{"formula": "LiLa4CoO8", "space_group": "Cmmm", "property": "lattice thermal conductivity", "of": {"temperature_K": 300}, "method": {"name": "the phonons' Boltzmann equation with three-phonon, four-phonon and isotope scattering but none by spins, and wave-like tunnelling between branches, on forces from r²SCAN+U", "program": "The DFT code, phono3py 4.13 and FourPhonon 1.3, with our own scripts for the force constants", "known_error": "In our tests near 300 K, some in PBEsol, crystals that were too anharmonic for this method or had imaginary modes came out at 0.3 to 4 times the measured value."}, "notes": ["The crystal is taken as perfectly ordered, and any mixing of its elements on one kind of site, as in a solid solution, would usually lower the conductivity, and greatly if their masses differ widely.", "An element's sites are numbered in the order in which the structure lists them.", "Wavevectors q are in the reciprocal axes of the conventional cell. After ≡ comes the shortest equivalent one.", "The remaining notes are on the crystal's structure and ground state.", "In our tests on oxides, the gap in r²SCAN with a U missed measured ones by 0.5 eV on average, and was about as often too wide as too narrow.", "r²SCAN+U can choose the wrong magnetic order, or give one to a crystal that really has none."], "caution": "Some of these results are doubtful; see the notes after them.", "values": {"conductivity_W_per_m_K": null}, "structure": {"cell": {"a": 5.301, "b": 12.978, "c": 5.304}, "sites": [["Li", "2a", 0, 0, 0], ["La", "4i", 0, 0.3619, 0], ["La", "4j", 0, 0.1373, 0.5], ["Co", "2c", 0.5, 0, 0.5], ["O", "4i", 0, 0.1804, 0], ["O", "4j", 0, 0.3212, 0.5], ["O", "8o", 0.2546, 0, 0.2556]], "relaxed_in": "r²SCAN+U (U = 2.3 eV on Co)", "starting_structure": "a calculated one from the Materials Project"}, "ground_state": {"method": "r²SCAN+U", "program": "dft", "energy_above_hull_meV_per_atom": 0, "magnetic_order": "antiferromagnetic"}, "notes_on_the_results": {"notes": ["The conductivity isn't settled, since at 300 K the calculated widths of its phonons are on average 10.5% of their frequencies, and we trust this perturbation theory only up to 8%. Without four-phonon scattering, whose calculated rates are unsure once they are so high, the mean width would be 3.9%. The fitted force constants give no imaginary phonon.", "The solution itself came to 2.32 W/(m K), as a mean over directions. That and the figures below may be far off, and count as no values. In our tests, crystals that were too anharmonic mostly came out at 0.4 to 0.9 times their measured conductivities, but CuI at 4 times. The force constants were fitted to the forces in 50 randomly displaced supercells, with Born charges found by perturbation theory with PBEsol+U, on the crystal as relaxed in that, with a U of 3.32 eV on Co.", "By direction, the solution came to 2.27 W/(m K) along a, 2.42 along b and 2.28 along c.", "The forces are those of the antiferromagnetic state that was calculated, at 0 K. Its spins or orbitals then have less symmetry than the crystal, so the fit averages the force constants over their domains, and misses the harmonic forces by 1.4%. Heat that the spins carry is left out, and so is their scattering of phonons. That scattering would lower the lattice's part, above all where the spins are disordered. In our test at 300 K, MnF₂, MnO and MnTe, and NiO and Fe₂O₃ with a U, came out at 0.7 to 1.4 times their measured conductivities, but Cr₂O₃ at 3.4 times.", "The heat capacity is 2.62 MJ/(m³ K). In displacements as large as classical thermal motion's, the cubic forces are 13% of the harmonic ones. The strongest bonds set that figure, which says little of a loosely held atom. Over all the modes, most of which carry little heat, the phonons' widths are on average 10.5% of their frequencies, and would be 3.9% without four-phonon scattering. Four-phonon collisions make 28% of the scattering of those that carry the heat.", "Half of the heat is carried by phonons below 101 cm⁻¹, and nine tenths below 490, in a spectrum that reaches 728. Half is carried by free paths of over 2.1 nm, in modes that hold 2.4% of the heat capacity. Half is carried by phonons that are faster than 3.0 km/s, and half by those that live longer than 0.80 ps. These medians follow whichever modes still carry the heat, so more scattering can raise them.", "By frequency, in steps of 100 cm⁻¹ from zero, the shares of the heat are 50, 14, 9, 11, 7, 4 and 5%, with 1% above 700. By branch, counted from the lowest at each wavevector, the first 6 carry 18, 20, 2, 8, 2 and 2%, and the other 36 together 48%.", "These are the 8 modes with the largest shares of the heat on this mesh of 486 wavevectors, each with its number of equivalent wavevectors, its frequency, speed and lifetime, and their joint share: branch 1 at q = (1/9, 0, 0), ×2, 24 cm⁻¹, 3.5 km/s, 41 ps, 4.6%; branch 2 at q = (0, 0, 1/9), ×2, 26 cm⁻¹, 3.7 km/s, 33 ps, 4.2%; branch 1 at q = (0, 0, 1/9), ×2, 24 cm⁻¹, 3.4 km/s, 33 ps, 3.6%; branch 2 at q = (1/9, 0, 1/9), ×4, 34 cm⁻¹, 3.4 km/s, 16 ps, 3.1%; branch 4 at q = (1/9, 0, 0), ×2, 41 cm⁻¹, 5.5 km/s, 9.4 ps, 2.7%; branch 2 at q = (0, 1/3, 0), ×2, 28 cm⁻¹, 3.1 km/s, 20 ps, 2.4%; branch 2 at q = (0, 1/3, 1/9), ×4, 38 cm⁻¹, 3.2 km/s, 12 ps, 2.3%; branch 2 at q = (1/9, 0, 0), ×2, 26 cm⁻¹, 3.7 km/s, 17 ps, 2.2%. The modes nearest Γ also stand for the longer waves that the mesh misses, so their shares, and those of the lowest frequencies, depend on the mesh. The four-phonon rates are sampled at random, so the lifetime and share of a mode that is scattered mostly that way can be far off.", "It would be 53% higher without four-phonon scattering, 1% higher with one isotope of each element, and the same by relaxation times, which treat every collision as resisting the flow. Tunnelling between modes gives 28% of it, or 0.66 W/(m K), which is left out of the shares of the heat above. Our own correction for the longest sound waves, which phono3py's mesh samples poorly, gives 10% of the conductivity. In grains of 100 nm, whose walls scatter every phonon, it is 2.04 W/(m K), or 88% as much. That includes 0.66 W/(m K) of tunnelling, which was calculated again with the walls' scattering added to the modes' widths. Of the heat in those grains, tunnelling aside, half is carried below 144 cm⁻¹ and nine tenths below 517, and the lowest three branches carry 30%. With tunnelling, the conductivity within such a grain is 1.93 W/(m K) along a, 2.27 along b and 1.93 along c. Tunnelling isn't calculated again for the mean values without four-phonon scattering and with one isotope of each element, but is held at 0.66 W/(m K).", "By the fitted force constants, the lowest optical mode at Γ is 24 cm⁻¹, moving the atoms mostly along c, with 62% of its kinetic energy on O (35% on O1 and 17% on O2) and 38% on La (37% on La2); and the lowest mode of the waves that double the cell, at the zone-boundary point q = (1, 0, 0) ≡ (0, 1, 0), is 46 cm⁻¹, moving the atoms mostly along a, with 67% of its kinetic energy on O (32% on O1 and 23% on O2) and 33% on La (29% on La1). Under 40 cm⁻¹ the fit can be off by tens of cm⁻¹, and can hide a weak instability. A mode can be low because its atoms are heavy, so these shares needn't show which atom is held most loosely.", "At 300 K its phonons are strongly damped. Heat then also shifts their frequencies, which is left out, and can change the value by a third or more.", "In its harmonic spectrum, by frozen waves, a mode at Γ or on the zone's boundary is too soft, beside the calculation's noise, to be sure of its frequency or that it's real."]}, "run_times": {"this_property": ["Drawing of randomly displaced supercells: 2 s on 4 vCPUs (AMD EPYC).", "r²SCAN+U single point, 54 runs (spin-polarised): from 30 s (84 atoms, 4 k-points) to 9.0 min (140 atoms, 2×2×2 k-mesh) on 16 vCPUs, summing to 2.2 h.", "PBEsol+U single point, 2 runs (28 atoms, 36 k-points, spin-polarised): 40 to 57 s each on 4 vCPUs (Intel Xeon).", "PBEsol+U single point (28 atoms, 120 k-points, spin-polarised): 35 s on 16 vCPUs (Intel Xeon).", "PBEsol+U search for the lowest filling of the orbitals (28 atoms, 9 k-points, spin-polarised, light settings): 2.6 min on 4 vCPUs (Intel Xeon).", "PBEsol+U relaxation (28 atoms, 36 k-points, spin-polarised, 6 steps): 61 s on 16 vCPUs (Intel Xeon).", "PBEsol+U single point with band energies, 2 runs (28 atoms, 120 k-points, spin-polarised): 53 s (bands at 49 k-points) and 61 s (bands at 22 k-points) on 16 vCPUs (Intel Xeon).", "PBEsol+U DFPT permittivity and Born charges with their ground state (28 atoms, 45 k-points, further k-points of its own for the field's response, spin-polarised): 2.7 min on 16 vCPUs (AMD EPYC).", "phono3py and FourPhonon, phonon Boltzmann transport with three-phonon scattering and randomly sampled four-phonon processes, after a fit of force constants to given forces (14 atoms, 486 three-phonon q-points): 3.8 min on 16 vCPUs (AMD EPYC).", "Together these used 39 vCPU-hours."]}}